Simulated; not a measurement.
{"formula": "Mo2CrB2", "space_group": "P4/mbm", "property": "Bader charges", "method": {"name": "r²SCAN, with Bader's analysis of the density", "program": "our DFT code", "known_error": "In our tests on over 100 crystals, our DFT code's and VASP's mean charges of an element differed by 0.01 e in the median, and by about 0.3 e at most, in perchlorates, where our DFT code's match a calculation with all the electrons."}, "notes": ["A Bader charge is not an oxidation state: in a salt it's usually smaller, and in an alloy it also counts how the atoms share the space.", "Our own script averages the atoms' charges, and gives any maximum of the density on a bond between two like atoms of a non-metal or metalloid to those atoms.", "Electrons between the atoms, as in an electride, count as an atom's unless the density has a maximum there.", "The remaining notes are on the crystal's structure and ground state.", "r²SCAN can give a metal moments that are too large, or that the real one lacks, and can choose the wrong order."], "values": {"mean_charges_e": {"Mo": 0.66, "Cr": 0.59, "B": -0.96}, "mean_basin_volumes_Å3": {"Mo": 12.7, "Cr": 9.8, "B": 8.8}}, "structure": {"cell": {"a": 5.829, "c": 3.107}, "sites": [["Mo", "4g", 0.1775, 0.6775, 0], ["Cr", "2b", 0, 0, 0.5], ["B", "4h", 0.3866, 0.8866, 0.5]], "relaxed_in": "r²SCAN", "starting_structure": "a calculated one from the Materials Project"}, "ground_state": {"method": "r²SCAN", "program": "our DFT code", "energy_above_hull_meV_per_atom": 0, "magnetic_order": "antiferromagnetic"}, "run_times": {"this_property": ["Our DFT code, r²SCAN single point with Bader charges (20 atoms, 396 k-points, spin-polarised): 67 s on 16 vCPUs (AMD EPYC)."]}}